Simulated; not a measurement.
{"formula": "ZnIn2SeS3", "space_group": "P2/m", "property": "electric field gradients and quadrupole couplings", "method": {"name": "r²SCAN+rVV10", "program": "dft", "known_error": "In our tests on 74 crystals, 83 quadrupole couplings of various elements lay typically 10% from the measured ones, and within 25% four times in five, though small ones can be far off."}, "notes": ["The gradients are for atoms at rest. Vzz is the tensor's principal value of largest size. A coupling is the size of eQVzz/h, for the isotope's tabulated quadrupole moment Q (Stone, IAEA, INDC(NDS)-0833, 2021). A site's number counts its element's sites in the structure's order.", "Spin–orbit coupling is left out, which can move the gradients at and beside In. In our tests it moved some heavy elements' by next to nothing, and Bi's in Bi₂Se₃ by over half.", "The remaining notes are on the crystal's structure and ground state.", "The gap in r²SCAN+rVV10 is typically 20 to 30% too narrow, by our tests."], "caution": "Some of these results are doubtful; see the notes after them.", "values": {"sites": {"Zn": {"Vzz_1e21_V_per_m2": -1.04, "asymmetry": 0.56, "isotope": "67Zn", "quadrupole_coupling_size_MHz": 3.07, "highest_NQR_line_MHz": 0.872}, "In1": {"Vzz_1e21_V_per_m2": 2.92, "asymmetry": 0.87, "Vzz_axis": "at 74° to its shortest bond (to S)", "isotope": "115In", "quadrupole_coupling_size_MHz": 54.5, "highest_NQR_line_MHz": 8.51}, "In2": {"Vzz_1e21_V_per_m2": 3.04, "asymmetry": 0.4, "Vzz_axis": "at 68° to its shortest bond (to S)", "isotope": "115In", "quadrupole_coupling_size_MHz": 56.8, "highest_NQR_line_MHz": 9.35}, "In3": {"Vzz_1e21_V_per_m2": 9.83, "asymmetry": 0.52, "Vzz_axis": "towards a neighbouring S", "isotope": "115In", "quadrupole_coupling_size_MHz": 184, "highest_NQR_line_MHz": 29.9}, "Se": {"Vzz_1e21_V_per_m2": 16.5, "asymmetry": 0.68}, "S1": {"Vzz_1e21_V_per_m2": -8.67, "asymmetry": 0.39, "isotope": "33S", "quadrupole_coupling_size_MHz": 14.5, "highest_NQR_line_MHz": 7.45}, "S2": {"Vzz_1e21_V_per_m2": 0.48, "asymmetry": 0.56, "isotope": "33S", "quadrupole_coupling_size_MHz": 0.808, "highest_NQR_line_MHz": 0.424}, "S3": {"Vzz_1e21_V_per_m2": 2.54, "asymmetry": 0.07, "isotope": "33S", "quadrupole_coupling_size_MHz": 4.27, "highest_NQR_line_MHz": 2.14}}}, "structure": {"cell": {"a": 6.767, "b": 3.913, "c": 12.746, "beta": 99.95}, "sites": [["Zn", "2m", 0.235, 0, 0.7049], ["In", "1a", 0, 0, 0], ["In", "1e", 0.5, 0.5, 0], ["In", "2n", 0.2733, 0.5, 0.3124], ["Se", "2n", 0.3521, 0.5, 0.6216], ["S", "2m", 0.1041, 0, 0.3719], ["S", "2m", 0.2969, 0, 0.8918], ["S", "2n", 0.2013, 0.5, 0.1094]], "relaxed_in": "r²SCAN+rVV10", "starting_structure": "a calculated one, made by putting other elements into a structure from the Materials Project or the Crystallography Open Database and relaxing it with the learned potential PET-OMat"}, "ground_state": {"method": "r²SCAN+rVV10", "program": "dft", "energy_above_hull_meV_per_atom": 13, "magnetic_order": "none"}, "notes_on_the_results": {"notes": ["By Löwdin's projections, In1's p orbital along the axis of Vzz holds 0.50 electrons, and the two across it 0.51 each on average; In2's p orbital along the axis of Vzz holds 0.51 electrons, and the two across it 0.51 each on average; In3's p orbital along the axis of Vzz holds 0.49 electrons, and the two across it 0.53 each on average. These counts move charge from anions to cations, so they compare only between sites with like neighbours, and to about 0.03 electron. In our tests an imbalance of under 0.2 electron followed the gradient poorly.", "Where the asymmetry is near 1, Vzz's sign and axis say little."]}, "run_times": {"this_property": ["r²SCAN+rVV10 single point with electric field gradients (14 atoms, 120 k-points): 12 s on 16 vCPUs (AMD EPYC).", "r²SCAN+rVV10 single point (14 atoms, 120 k-points): 21 s on 16 vCPUs (AMD EPYC).", "Together these used 8.8 vCPU-minutes."]}}